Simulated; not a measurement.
{"formula": "NaEuP2S6", "space_group": "P-1", "property": "band gap", "method": {"name": "HSE06, without phonons or spin–orbit coupling", "program": "our DFT code", "known_error": "In our tests on three rock-salt chalcogenides of divalent europium, HSE06's gap was 1 to 1.5 eV narrower than the measured one, and we have no test on its other compounds."}, "notes": ["The least direct gap is taken within one spin.", "With divalent europium this gap depends on the code: VASP's is usually about 0.3 eV narrower than our DFT code's.", "HSE06's band edges were sought on its k-mesh, at points where the ground state's bands lie at or near their edges, and where its own levels pointed to a narrower gap. So a place that symmetry doesn't fix is usually taken from those bands, and is only rough.", "HSE06 with spin–orbit coupling isn't set up here for magnets.", "Coordinates of k are in the reciprocal axes of the conventional cell.", "The remaining notes are on the crystal's structure and ground state.", "r²SCAN can make the volume of a compound of divalent Eu 5% too small.", "r²SCAN can choose the wrong magnetic order in a metal."], "caution": "The crystal's structure or ground state is in some doubt; see the notes after the results.", "structure": {"cell": {"a": 7.038, "b": 7.313, "c": 9.228, "alpha": 87.45, "beta": 87.35, "gamma": 88.48}, "sites": [["Na", "2i", 0.0278, 0.1019, 0.211], ["Eu", "2i", 0.4862, 0.6168, 0.2496], ["P", "2i", 0.145, 0.5385, 0.5339], ["P", "2i", 0.4359, 0.8914, 0.9363], ["S", "2i", 0.1299, 0.5375, 0.7522], ["S", "2i", 0.1949, 0.7843, 0.435], ["S", "2i", 0.2084, 0.8012, 0.0595], ["S", "2i", 0.3255, 0.3394, 0.4592], ["S", "2i", 0.3567, 0.3081, 0.0647], ["S", "2i", 0.3725, 0.0088, 0.7431]], "relaxed_in": "r²SCAN", "starting_structure": "a guess, made by putting other elements into another crystal's structure, and relaxing or resizing it with learned potentials"}, "values": {"band_gap_eV": 0.38, "gap_type": "indirect", "valence_top_at": "zone-boundary point k = (0.5, 0.5, 0)", "conduction_bottom_at": "near k = (0, 0.33, −0.27)", "least_direct_gap_eV": 0.46, "least_direct_gap_at": "near k = (−0.45, 0.38, 0.01)", "band_gap_with_spin_orbit_eV": null}, "ground_state": {"method": "r²SCAN", "program": "our DFT code", "energy_above_hull_meV_per_atom": 17, "band_gap_eV": 0.0, "magnetic_order": "ferromagnetic"}, "notes_on_the_results": {"notes": ["Both edges belong to the majority spin.", "The remaining notes are on the crystal's structure and ground state.", "r²SCAN puts europium's filled 4f states too high, which often closes a gap, and then makes its magnetic order unreliable. In that functional the crystal's electrons nearly fill whole bands, so the real one may well be a semiconductor."]}, "run_times": {"this_property": ["Our DFT code, HSE06 single point with band energies, 4 runs (20 atoms, 32 k-points, spin-polarised): from 1.9 min (bands at 15 k-points) to 2.6 min (bands at 6 k-points) on 32 vCPUs (Intel Xeon), summing to 8.8 min.", "Our DFT code, PBEsol+U single point (20 atoms, 8 k-points, spin-polarised): 48 s on 4 vCPUs (Intel Xeon).", "Our DFT code, PBEsol+U search for the lowest filling of the orbitals (20 atoms, 8 k-points, spin-polarised, light settings): 5.4 min on 4 vCPUs (Intel Xeon).", "Our DFT code, PBEsol+U single point (20 atoms, 8 k-points, spin-polarised): 21 s on 4 vCPUs (Intel Xeon).", "Together these used 5.1 vCPU-hours."]}}